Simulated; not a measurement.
{"formula": "Ni2MnGa", "space_group": "Fm-3m", "property": "relaxed structure and ground state", "method": {"name": "AM05", "program": "VASP 6.6.1", "in_general": "The crystal is relaxed with density functional theory in VASP, a plane-wave PAW code, using AM05, a GGA functional, with spin. DFT starts from a learned potential's guess (PET-MAD or PET-OMat) where that lies near the starting structure, and from the starting structure too where the guess goes far. A few collinear magnetic orders are tried wherever a moment survives, and the relaxation keeps the starting symmetry unless such an order lowers it. All this is at 0 K, for perfectly ordered crystals, without zero-point energy, spin–orbit coupling, a Hubbard U or long-range dispersion forces. VASP gives the energies, forces and stresses, and our own optimiser moves the atoms and the cell, with the stress corrected for the finite cutoff."}, "values": {"volume_Å3_per_atom": 11.63, "density_g_per_cm3": 8.64, "formation_energy_eV_per_atom": -0.285, "band_gap_eV": 0.0, "magnetic_order": "ferromagnetic", "net_spin_moment_μB_per_formula_unit": 4.0, "largest_atomic_spin_moment_μB": 3.18}, "structure": {"cell": {"a": 5.709}, "sites": [["Ni", "8c", 0.25, 0.25, 0.25], ["Mn", "4a", 0, 0, 0], ["Ga", "4b", 0.5, 0.5, 0.5]], "relaxed_in": "AM05", "starting_structure": "a calculated one from the Materials Project", "before_relaxation": {"space_group": "Fm-3m", "cell": {"a": 5.768}, "sites": [["Ni", "8c", 0.25, 0.25, 0.25], ["Mn", "4a", 0, 0, 0], ["Ga", "4b", 0.5, 0.5, 0.5]]}}, "notes_on_the_results": {"notes": ["Relaxed Ni₂MnGa: space group Fm-3m, 4 atoms in the primitive cell, 11.63 Å³ per atom, 8.64 g/cm³", "Neighbours: Ni has 4 Mn at 2.47 Å, 4 Ga at 2.47 Å and 6 Ni at 2.85 Å. Mn has 8 Ni at 2.47 Å and 6 Ga at 2.85 Å. Ga has 8 Ni at 2.47 Å and 6 Mn at 2.85 Å.", "Formation energy: −0.285 eV per atom, from ferromagnetic fcc Ni (space group Fm-3m), fcc Mn (space group Fm-3m, not its usual form) and α-Ga (space group Cmce).", "Magnetism: ferromagnetic, with a net moment of 4.00 μB per formula unit (μ₀M = 1.002 T). The moments within atomic spheres, whose radii are about 0.4 of each atom's shortest bond and so grow with it, are Ni 0.37, Mn 3.18 μB.", "This is the lowest state found from six collinear starts. On the structure relaxed from parallel spins, rougher runs with fewer k-points give the states these energies in meV per Mn, by the share of Mn–Mn pairs that are opposed: parallel, 0; 1/4 at 4.03 Å and half at 5.70 Å, +41; 2/3 at 4.03 Å and 1/3 at 5.70 Å, +55; half at 4.03 Å and all at 5.70 Å, +60. With each relaxed and with the full k-points, the best other state of short period lies 66 meV per Mn higher. An order that turns over less often, as with two layers up and two down, or unevenly, as with one spin in four, lies closer to parallel spins, at +41 meV per Mn in the rougher runs, but isn't counted as the best other state. At least one more order whose period is longer than the shortest in its direction lies closer too, and isn't counted either. The list leaves out further states, from +81 up.", "Band gap (AM05): none, so it is a metal. The density of states at the Fermi level, averaged over about 0.1 eV, is 0.64 per eV per atom. Its spin polarisation is 29%, in favour of the minority spin."]}, "run_times": {"this_calculation": ["VASP, AM05 single point, 6 runs (spin-polarised): from 14 s (4 atoms, 5×5×5 k-mesh, light settings) to 1.9 min (8 atoms, 500 k-points) on 16 vCPUs, summing to 4.5 min.", "VASP, AM05 single point, 2 runs (16 atoms, 128 k-points, spin-polarised, light settings): 1.8 to 2.6 min each on 32 vCPUs (Intel Xeon).", "The learned potential PET-OMat, finite-difference Hessian to precondition DFT's relaxation, 3 runs: from 10 s (4 atoms) to 12 s (8 atoms) on 4 vCPUs (AMD EPYC), summing to 33 s.", "VASP, AM05 relaxation, 3 runs (spin-polarised, 3 steps): from 55 s (4 atoms, 432 k-points) to 4.2 min (8 atoms, 500 k-points) on 16 vCPUs, summing to 7.2 min.", "VASP, AM05 single point with band energies (4 atoms, 13×13×13 k-mesh, bands at 96 k-points, spin-polarised): 50 s on 16 vCPUs (Intel Xeon).", "Together these used 5.7 vCPU-hours."]}}